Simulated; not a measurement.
{"formula": "Y3CoSn2", "space_group": "Pnma", "property": "magnetic ground state among collinear orders", "method": {"name": "r²SCAN", "program": "dft", "known_error": "On metals of V to Ni other than oxides and halides in our tests, it told rightly whether a magnet has a net moment or is an antiferromagnet in 82 of 96, made strong magnets' net moments 14% too large on average, and gave moments to 13 of 22 that have no magnetic order. Its competing phases and elements may have used any of our builds. Put on one zero, their energies agreed within 0.13 meV per atom in nine of ten, but about one magnetic run in fifty ended in another state."}, "notes": ["The moments are spins alone, and a site's is that within a sphere whose radius is about 0.4 of its atom's shortest bond.", "A label such as Y1 counts that element's sites, in the structure's order.", "The values with spin–orbit coupling rest on a further run, with no atom moved and the spins started along c. All the others leave it out.", "Moments that are too large can reverse the polarisation's sign, as they do in iron.", "r²SCAN puts the magnetic metals Cr, Fe and Co too low in energy beside many of their compounds, so one that has been made can seem unstable, most of all where that element is among its competing phases.", "In our tests r²SCAN made most magnetic metals' net moments too large, a few by over half. A weak moment can be several times too large, and even a large one may not be real."], "caution": "Some of these results are doubtful; see the notes after them.", "structure": {"cell": {"a": 12.101, "b": 4.422, "c": 11.447}, "sites": [["Y", "4c", 0.0516, 0.25, 0.1339], ["Y", "4c", 0.2334, 0.25, 0.7974], ["Y", "4c", 0.373, 0.25, 0.0588], ["Co", "4c", 0.1271, 0.25, 0.3774], ["Sn", "4c", 0.3123, 0.25, 0.4996], ["Sn", "4c", 0.4923, 0.25, 0.8187]], "relaxed_in": "r²SCAN", "starting_structure": "a calculated one from the Alexandria database"}, "values": {"magnetic_order": "ferrimagnetic", "kind_of_order_is_decided_in_this_method": true, "net_moment_μB_per_formula_unit": 0.35, "magnetisation_T": 0.026, "site_moments_μB": {"Y1": -0.08, "Y2": -0.2, "Y3": -0.15, "Co": 1.46}, "spin_polarisation_at_fermi_level_percent": -23, "with_spin_orbit": {"sizes_of_spin_moments_μB": {"Y": {"from": 0.08, "to": 0.2}, "Co": 1.47}, "net_spin_moment_μB_per_formula_unit": 0.35}, "without_it_on_the_same_k_points": {"sizes_of_spin_moments_μB": {"Y": {"from": 0.08, "to": 0.2}, "Co": 1.47}, "net_spin_moment_μB_per_formula_unit": 0.36}, "list_of_orders": [{"order": "parallel spins", "energy_meV_per_magnetic_atom": 0}, {"order": "spins opposed in none of the Co–Co pairs at 4.42 Å, none at 4.72 Å and half at 6.72 Å", "energy_meV_per_magnetic_atom": 9.1}, {"order": "spins opposed in none of the Co–Co pairs at 4.42 Å, none at 4.72 Å and all at 6.72 Å", "energy_meV_per_magnetic_atom": 16.6}, {"order": "spins opposed in none of the Co–Co pairs at 4.42 Å, all at 4.72 Å and half at 6.72 Å", "energy_meV_per_magnetic_atom": 16.8}, {"order": "spins opposed in all of the Co–Co pairs at 4.42 Å, half at 4.72 Å and none at 6.72 Å", "energy_meV_per_magnetic_atom": 42}]}, "ground_state": {"method": "r²SCAN", "program": "dft", "energy_above_hull_meV_per_atom": 71}, "notes_on_the_results": {"notes": ["By their coarse meshes of k-points, the list's energies can be several meV off.", "The polarisation is averaged over about 0.1 eV, and is negative since it favours the minority spin.", "The sites' moments are largely cancelled by an opposed spin that is spread over the other atoms and between them.", "This is the lowest state found from 12 collinear starts. The list's distances and energies, per Co, are from rougher runs with fewer k-points, on the structure relaxed from parallel spins. With the full k-points, and relaxed only where that promised a gain, the best other state whose large spins aren't parallel lies 7.6 meV per Co higher. The list leaves out further states, from +18.1 up."]}}